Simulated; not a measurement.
{"formula": "SrZnF4", "space_group": "I4_1/a", "property": "electronic permittivity and Born charges", "method": {"name": "HSE06 perturbation theory, with the ions held, on the structure from r²SCAN", "program": "dft", "known_error": "In our tests of HSE06 on 19 crystals without moments, the electronic permittivity was typically 2% from the measured one, and at worst 35% too low."}, "notes": ["The indices and the reflectance, at normal incidence, hold well below the gap and above the vibrations, and the polarisability is by Clausius and Mossotti's relation. A single permittivity is a mean over directions, and the single index and the reflectance follow from the mean electronic permittivity. The principal indices are listed lowest first, and the birefringence is their spread.", "Tensors have x along a and y in the plane of a and b, and a Born tensor is that of the atom at its site's listed position, with a row for each direction of the field.", "The structure's stability wasn't tested in HSE06.", "The remaining notes are on the crystal's structure and ground state.", "The gap of a halide in r²SCAN is typically 25 to 35% too narrow, by our tests."], "structure": {"origin_choice": 2, "cell": {"a": 5.445, "c": 11.635}, "sites": [["Sr", "4a", 0, 0.25, 0.125], ["Zn", "4b", 0, 0.25, 0.625], ["F", "16f", 0.1638, -0.0036, 0.7103]], "relaxed_in": "r²SCAN", "starting_structure": "a measured one from the Crystallography Open Database"}, "values": {"electronic_permittivity": 2.14, "refractive_index": 1.46, "principal_refractive_indices": [1.459, 1.464, 1.464], "birefringence": 0.004, "reflectance_below_the_gap": 0.035, "electronic_polarisability_Å3_per_formula_unit": 5.66, "electronic_permittivity_tensor": [[2.14, 0, 0], [0, 2.14, 0], [0, 0, 2.13]], "born_charges_e": [{"site": "Sr", "mean": 2.44, "tensor": [[2.42, -0.02, 0], [0.02, 2.42, 0], [0, 0, 2.5]]}, {"site": "Zn", "mean": 2.11, "tensor": [[2.16, 0.02, 0], [-0.02, 2.16, 0], [0, 0, 2.0]]}, {"site": "F", "mean": -1.14, "tensor": [[-1.09, 0.22, 0.02], [0.22, -1.2, 0.21], [0.01, 0.24, -1.12]]}]}, "measured": ["Measured: refractive index 1.455 (at 589 nm, mean index of uniaxial crystal).", "Measured: refractive index 1.455 (at 589 nm)."], "ground_state": {"method": "r²SCAN", "program": "dft", "energy_above_hull_meV_per_atom": 17, "magnetic_order": "none"}, "run_times": {"this_property": ["HSE06 single point (12 atoms, 16 k-points): 5 s on 16 vCPUs (AMD EPYC).", "HSE06 DFPT permittivity and Born charges with their ground state (12 atoms, 16 k-points): 82 s on 16 vCPUs (AMD EPYC).", "Together these used 23 vCPU-minutes."]}}